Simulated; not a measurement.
{"formula": "Na2SnGeSe4", "space_group": "Pmn2_1", "property": "electric field gradients and quadrupole couplings", "method": {"name": "r²SCAN+rVV10", "program": "dft", "known_error": "In our tests on 74 crystals, 83 quadrupole couplings of various elements lay typically 10% from the measured ones, and within 25% four times in five, though small ones can be far off."}, "notes": ["The gradients are for atoms at rest. Vzz is the tensor's principal value of largest size. A coupling is the size of eQVzz/h, for the isotope's tabulated quadrupole moment Q (Stone, IAEA, INDC(NDS)-0833, 2021). A site's number counts its element's sites in the structure's order.", "Spin–orbit coupling is left out, which can move the gradients at and beside Sn. In our tests it moved some heavy elements' by next to nothing, and Bi's in Bi₂Se₃ by over half.", "The remaining notes are on the crystal's structure and ground state.", "The gap in r²SCAN+rVV10 is typically 20 to 30% too narrow, by our tests."], "caution": "Some of these results are doubtful; see the notes after them.", "values": {"sites": {"Na": {"Vzz_1e21_V_per_m2": -0.53, "asymmetry": 0.55, "Vzz_axis": "towards a neighbouring Se", "isotope": "23Na", "quadrupole_coupling_size_MHz": 1.34, "highest_NQR_line_MHz": 0.702}, "Sn": {"Vzz_1e21_V_per_m2": -17.5, "asymmetry": 0.43}, "Ge": {"Vzz_1e21_V_per_m2": 2.83, "asymmetry": 0.31, "isotope": "73Ge", "quadrupole_coupling_size_MHz": 13.4, "highest_NQR_line_MHz": 2.22}, "Se1": {"Vzz_1e21_V_per_m2": -31.0, "asymmetry": 0.7}, "Se2": {"Vzz_1e21_V_per_m2": 29.2, "asymmetry": 0.96}, "Se3": {"Vzz_1e21_V_per_m2": 38.6, "asymmetry": 0.18}}}, "structure": {"cell": {"a": 9.882, "b": 7.423, "c": 6.151}, "sites": [["Na", "4b", 0.2401, 0.1801, 0], ["Sn", "2a", 0, 0.7309, 0.0229], ["Ge", "2a", 0, 0.3561, 0.5677], ["Se", "2a", 0, 0.3817, 0.9545], ["Se", "2a", 0, 0.6641, 0.4585], ["Se", "4b", 0.2023, 0.2038, 0.4799]], "relaxed_in": "r²SCAN+rVV10", "starting_structure": "a calculated one from the Alexandria database"}, "ground_state": {"method": "r²SCAN+rVV10", "program": "dft", "energy_above_hull_meV_per_atom": 56, "magnetic_order": "none"}, "notes_on_the_results": {"notes": ["Where the asymmetry is near 1, Vzz's sign and axis say little."]}, "run_times": {"this_property": ["r²SCAN+rVV10 single point with electric field gradients (16 atoms, 90 k-points): 20 s on 16 vCPUs (Intel Xeon)."]}}